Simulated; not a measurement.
{"formula": "RhZnIn", "space_group": "Cmcm", "property": "plasma frequency and Fermi velocity", "method": {"name": "r²SCAN", "program": "The DFT code and BoltzTraP2 26.3.1", "known_error": "In our tests on 28 metals, its plasma frequencies missed the measured ones by 13% in the median and were mostly too high, most of all in the magnets Fe and FeSn, at 1.7 and 2.6 times the measured."}, "notes": ["BoltzTraP2 interpolated the bands from 855 irreducible k-points. The sums over the Fermi surface are at 300 K, without spin–orbit coupling. The plasma frequency is Drude's, unscreened. All electrons are taken to have one mean free path λ, which isn't calculated. Correlations that make electrons heavier are left out."], "structure": {"cell": {"a": 4.062, "b": 9.603, "c": 5.119}, "sites": [["Rh", "4c", 0, 0.4103, 0.25], ["Zn", "4a", 0, 0, 0], ["In", "4c", 0, 0.7048, 0.25]], "relaxed_in": "r²SCAN", "starting_structure": "a calculated one from the Alexandria database"}, "values": {"plasma_frequency_eV": 5.52, "rms_fermi_velocity_1e5_m_per_s": 6.56, "resistivity_times_mean_free_path_1e-16_ohm_m2": 11.2, "lowest_plasma_frequency_eV": 3.74, "highest_plasma_frequency_eV": 6.51, "resistivity_times_mean_free_path_along_best_axis_1e-16_ohm_m2": 8.8, "resistivity_times_mean_free_path_along_worst_axis_1e-16_ohm_m2": 23.1}, "ground_state": {"method": "r²SCAN", "program": "dft", "energy_above_hull_meV_per_atom": 39, "magnetic_order": "none"}, "notes_on_the_results": {"notes": ["The plasma frequency is 6.51 eV along a, 5.92 along c and 3.74 along b, with a root mean square of 5.52. On their own k-mesh, these sums have 0.45 states per eV and atom at the Fermi level.", "The resistivity times λ is 8.80 × 10⁻¹⁶ Ω m² along a, 9.11 along c and 23.1 along b, with a harmonic mean of 11.2."]}, "run_times": {"this_property": ["r²SCAN single point with band energies (6 atoms, 480 k-points, bands at 136 k-points): 17 s on 4 vCPUs (AMD EPYC).", "r²SCAN single point with band energies, 4 runs (6 atoms, 480 k-points): from 8 s (bands at 320 k-points) to 10 s (bands at 855 k-points) on 16 vCPUs (AMD EPYC), summing to 36 s.", "BoltzTraP2, band interpolation and Boltzmann transport, 3 runs (6 atoms, 4 bands): from 6 s (136 irreducible k-points) to 9 s (855 irreducible k-points) on 4 vCPUs (Intel Xeon), summing to 22 s.", "Together these used 12 vCPU-minutes."]}}